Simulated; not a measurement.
{"formula": "Ca2VO3", "space_group": "Immm", "property": "effective masses", "method": {"name": "r²SCAN+U without spin–orbit coupling or phonons, as the bare bands' conductivity masses, averaged over each edge's carriers at 300 K", "program": "The DFT code and BoltzTraP2 26.3.1"}, "notes": ["A carrier's mass is the harmonic mean over directions.", "The distance to the next band is the least at one k-point, among the states within 0.1 eV of the edge.", "The masses are averaged over magnetic domains.", "The moments are held in their order, which a real crystal may have lost at 300 K. Another order, even of nearly the same energy, can halve or double a heavy mass.", "These masses can depend strongly on the U, and with the same U two codes differed by a quarter in one of our tests. Real carriers in such a crystal may hop as small polarons, which are left out.", "The remaining notes are on the crystal's structure and ground state.", "In our tests on oxides, the gap in r²SCAN with a U missed measured ones by 0.5 eV on average, and was about as often too wide as too narrow.", "r²SCAN+U can choose the wrong magnetic order, or give one to a crystal that really has none."], "caution": "Some of these results are doubtful; see the notes after them.", "structure": {"cell": {"a": 3.27, "b": 4.639, "c": 9.769}, "sites": [["Ca", "4i", 0, 0, 0.3341], ["V", "2a", 0, 0, 0], ["O", "2d", 0.5, 0, 0.5], ["O", "4j", 0.5, 0, 0.1542]], "relaxed_in": "r²SCAN+U (U = 1 eV on V)", "starting_structure": "a calculated one from the Alexandria database"}, "values": {"electron_mass_mₑ": 1.3, "electron_masses_by_direction_mₑ": {"along a": 0.97, "along c": 1.1, "along b": 2.2}, "electron_density_of_states_mass_mₑ": 1.6, "effective_density_of_conduction_states_at_300_K_per_cm3": 5e+19, "distance_to_the_next_conduction_band_of_its_spin_eV": 0.27, "hole_mass_mₑ": 5.7, "hole_masses_by_direction_mₑ": {"along a": 2.5, "along c": 9.6, "along b": 34}, "hole_density_of_states_mass_mₑ": 9.7, "effective_density_of_valence_states_at_300_K_per_cm3": 7.6e+20, "distance_to_the_next_valence_band_of_its_spin_eV": 0.04}, "ground_state": {"method": "r²SCAN+U", "program": "dft", "energy_above_hull_meV_per_atom": 42, "magnetic_order": "antiferromagnetic"}, "notes_on_the_results": {"notes": ["The magnetic cell is twice as large as the crystal's primitive cell. That folds the bands, so the next band can be the same one, brought from another wavevector.", "The remaining notes are on the crystal's structure and ground state.", "The lowest calculated mixture of competing phases rests on the fitted energy of V, with which that metal's compounds are usually off by 0.1 eV for each of its atoms, and seldom by over 0.3. Alloys and other metal-rich compounds of V are left out in r²SCAN+U, and one of them might lower the mixture."], "on_the_method": {"known_error": "We have no test on magnets or on bands as narrow as its holes', whose masses depend strongly on the functional and the U, and whose real carriers often hop as small polarons."}}, "run_times": {"this_property": ["r²SCAN+U single point with band energies, 5 runs (12 atoms, 256 k-points, spin-polarised): from 21 s (bands at 109 k-points) to 39 s (bands at 320 k-points) on 16 vCPUs (AMD EPYC), summing to 2.4 min.", "BoltzTraP2, band interpolation and Boltzmann transport (12 atoms, 12 bands, 635 irreducible k-points): 11 s on 4 vCPUs (AMD EPYC).", "Together these used 39 vCPU-minutes."]}}